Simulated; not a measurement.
{"formula": "ZrO2", "space_group": "Pca2_1", "property": "point defect", "of": {"defect": "Sb on Zr's site"}, "method": {"name": "HSE06 supercell at one k-point, with the atoms relaxed from where r²SCAN left them after a search in PBEsol, and corrected for its size, with r²SCAN's changes of energy in a larger supercell of 192 atoms", "program": "VASP 6.6.1, with our DFT code for the band gap and the permittivities, and pydefect 0.10.1 for the correction", "known_error": "Twenty donors' levels were 0.13 eV from measured ones on average, but the eight deeper than 0.1 eV were 0.3 off and the worst 1.2; those tests had no larger supercell and no relaxation in the hybrid. This method failed a later check on impurities of many sorts, though it would have passed without the cases in Ge. It missed 11 of 52 measured levels, and we allowed at most a fifth. With each missed one put at a band edge, it was off by 17% of the gap on average, and a guess of mid-gap by 24%. That leaves out 54 more, which it hadn't settled or hadn't been run for. Of the 33 in hosts other than Ge it missed 2, and was off by 9%, against that guess's 24%."}, "notes": ["Charges from +1 to −1 were calculated, in a supercell of 96 atoms whose images lie 10.6 Å apart. There, at one mean-value k-point, away from Γ, VASP relaxed 21 defect structures with PBEsol, and then, with r²SCAN, the best at each charge that the defect held. A relaxation stops, often at its first step in the second functional, once it is predicted to gain under 4 meV more in the first or 8 meV in the second, and that gain is counted. One that runs out of steps may have up to 50 meV left. The size correction (after Kumagai and Oba) uses a static permittivity of 22 to 28 by axis.", "Only the nearest neighbours are listed, so longer bonds may be left out.", "The remaining notes are on the crystal's structure and ground state.", "The gap in r²SCAN is typically 20 to 30% too narrow, by our tests."], "caution": "Some of these results are doubtful; see the notes after them.", "structure": {"cell": {"a": 5.287, "b": 5.073, "c": 5.098}, "sites": [["Zr", "4a", 0.0306, 0.2336, 0], ["O", "4a", 0.1342, 0.4323, 0.3582], ["O", "4a", 0.2294, 0.9637, 0.7512]], "relaxed_in": "r²SCAN", "starting_structure": "a calculated one from the Materials Project"}, "values": {"host_band_gap_eV": 5.51, "stable_charges": [1, -1], "transition_levels": [{"charges": "+1/-1", "above_valence_band_eV": 3.23, "below_conduction_band_eV": 2.27}]}, "ground_state": {"method": "r²SCAN", "program": "our DFT code", "energy_above_hull_meV_per_atom": 17, "magnetic_order": "none"}, "notes_on_the_results": {"notes": ["VASP then relaxed the perfect cell and three of the defect's structures in HSE06, on the same lattice. The perfect cell's atoms moved by up to 0.02 Å, which gained 0.04 eV, and the defect's structures were given the same moves beforehand. The valence-band top is the perfect cell's highest level, moved by r²SCAN's step from its k-point to the true top. The gap of 5.51 eV is HSE06's by our DFT code on r²SCAN's structure, plus the 0.01 eV by which relaxing widened it at the cell's k-point.", "With r²SCAN, VASP also relaxed the states that are stable or nearly so in a larger supercell, of 192 atoms whose images lie 14.4 Å apart, and corrected them likewise. That changed their energies by 0.00 eV at +1, −0.01 eV at 0 and −0.03 eV at −1. HSE06 wasn't run in that cell, and its energies at those charges are given the same changes.", "As the Fermi level rises through the gap, the defect's charge goes from +1 to −1. (+1/−1) lies 3.23 eV above the valence-band top and 2.27 eV below the conduction-band bottom. It takes more than one electron at once (negative U), and there the charge 0 lies 0.38 eV higher.", "Counting from the valence-band top, the study from r²SCAN's energies, in HSE06's gap of 5.50 eV on r²SCAN's structure, has (+1/−1) at 3.20 eV.", "At a charge of +1, it has 6 O at 1.95 to 2.10 Å, where Zr had 7 O at 2.04 to 2.29 Å (of which 1 O is now 2.79 Å away). At a charge of −1, it has 5 O at 2.07 to 2.38 Å, where Zr had 7 O at 2.04 to 2.29 Å (of which 2 O are now 2.55 to 2.66 Å away).", "The defect's own relaxation in HSE06 gained 0.08 eV at +1, 0.02 eV at 0 and 0.03 eV at −1.", "The following capture's numbers are only for information, and aren't settled, since one of its two states isn't counted as stable. At a charge of −1 the defect can capture a hole from the valence-band top, which frees 2.85 eV. The atoms then move, by 2.0 amu^½ Å in mass-weighted distance, and give 1.11 eV to phonons, so the emission peaks at 1.74 eV. Of that relaxation, 0.30 eV is the correction for the cell's size, mostly for the ions' polarisation beyond it. The motion and its forces are only those within the cell. By the forces that set off that motion, the phonons' mean energy is 65 meV, and so the Huang–Rhys factor is 17. That makes the band 0.63 eV wide at half its height in the cold, and 0.69 eV at 300 K. The two states' parabolas cross 0.68 eV up, which is the classical barrier to capture without light. Any error in HSE06's gap passes into these energies. This capture is at the level (0/−1), 2.85 eV above the valence-band top and 2.66 eV below the conduction-band bottom. That isn't among the levels above, since the state at a charge of 0 misses being stable by 0.38 eV where it comes nearest. In that state, with one unpaired electron and 35% of the atoms' spin on one Sb, it has 6 O at 2.02 to 2.31 Å, where Zr had 7 O at 2.04 to 2.29 Å (of which 1 O is now 2.61 Å away).", "HSE06 often makes so wide a gap too narrow, by a few tenths of an eV or, in the widest, by over 2 eV, so levels may lie further from one edge or both than is given, and one just inside the true gap may be missed.", "The functionals r²SCAN and HSE06 agree that this defect can turn positive (a donor level) or negative (an acceptor level), and that it is stable at a charge of +1 and −1. A level counts here however deep it is, and needn't dope the crystal. The one level that can be compared is (+1/−1): r²SCAN and HSE06 put it 58% and 59% of the way up their gaps, and differ by 1% of the gap. These results aren't independent: the hybrid starts from r²SCAN's structures and spins and tries no other charge, and r²SCAN takes HSE06's band edges. The defect wasn't calculated in DD-RSH-CAM.", "Across a series of dopants on Zr's site in this crystal, r²SCAN, HSE06 and DD-RSH-CAM agree on the trend of the levels that all three give as values. Among 12 dopants, 24 pairs of those levels have the same charges and lie at least 5% of the gap apart in some functional, and all three put 24 of these pairs in the same order. That leaves out any level that one of them doesn't settle, on which they may agree less. On whether a dopant can turn positive, negative, both or neither anywhere in the gap, they agree for 9 of the 10 whose stable charges all three give.", "The remaining notes are on the crystal's structure and ground state.", "The crystal lies 17 meV per atom above another structure of this formula, a measured one (COD 2300296) in space group P2_1/c."]}, "run_times": {"this_property": ["Our DFT code, r²SCAN single point (12 atoms, 72 k-points): 4 s on 4 vCPUs (AMD EPYC).", "Our DFT code, HSE06 single point with band energies (12 atoms, 36 k-points, bands at 8 k-points): 55 s on 16 vCPUs (Intel Xeon).", "Our DFT code, r²SCAN single point with band energies (12 atoms, 128 k-points, bands at 4 k-points): 6 s on 4 vCPUs (AMD EPYC).", "Our DFT code, r²SCAN DFPT Γ-point phonons, permittivity and Born charges with their ground state (12 atoms, 72 k-points, further k-points of its own for the field's response): 13 s on 16 vCPUs (AMD EPYC).", "pydefect, finite-size charge corrections, 25 runs: 2 to 3 s each on 4 vCPUs, summing to 56 s.", "Its runs, timed or not, include those on the perfect crystal, and the semilocal search for the defect's structures."]}}